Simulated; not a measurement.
{"formula": "Sr3AlAs3", "space_group": "Cmce", "property": "point defect", "of": {"defect": "Al vacancy"}, "method": {"name": "r²SCAN+rVV10 supercell at one k-point, searched from several starting structures in PBEsol, corrected for its size, and set against HSE06's band edges", "program": "VASP 6.6.1, with our DFT code for the band edges and the permittivity, and pydefect 0.10.1 for the correction"}, "notes": ["Charges from +3 to −3 were calculated, in a supercell of 56 atoms whose images lie 10.1 Å apart. There, at one mean-value k-point, away from Γ, VASP relaxed 47 defect structures with PBEsol, and then, with r²SCAN+rVV10, the best at each charge that the defect held. A relaxation stops, often at its first step in the second functional, once it is predicted to gain under 4 meV more in the first or 8 meV in the second, and that gain is counted. One that runs out of steps may have up to 50 meV left. The size correction (after Kumagai and Oba) uses a static permittivity of 14.7 to 16.5 by axis.", "The remaining notes are on the crystal's structure and ground state.", "The gap in r²SCAN+rVV10 is typically 20 to 30% too narrow, by our tests."], "caution": "Some of these results are doubtful; see the notes after them.", "structure": {"cell": {"a": 19.129, "b": 6.564, "c": 12.688}, "sites": [["Sr", "8f", 0, 0.174, 0.1512], ["Sr", "16g", 0.1769, 0.1877, 0.8687], ["Al", "8d", 0.4153, 0, 0], ["As", "8f", 0, 0.2096, 0.3976], ["As", "16g", 0.1586, 0.2042, 0.6201]], "relaxed_in": "r²SCAN+rVV10", "starting_structure": "a measured one from the Crystallography Open Database"}, "values": {"host_band_gap_eV": 1.58, "stable_charges": [3, 1, -1, -2, -3], "further_charges_may_be_stable": true, "transition_levels": [{"charges": "+3/+1", "above_valence_band_eV": 0.24, "below_conduction_band_eV": 1.34}, {"charges": "+1/-1", "above_valence_band_eV": 0.35, "below_conduction_band_eV": 1.23}, {"charges": "-1/-2", "above_valence_band_eV": 0.55, "below_conduction_band_eV": 1.04}, {"charges": "-2/-3", "above_valence_band_eV": 0.78, "below_conduction_band_eV": 0.8}], "formation_energy_with_fermi_level_at_valence_band_top_eV": {"+3": 1.23, "+2": 1.48, "+1": 1.72, "0": 2.2, "-1": 2.42, "-2": 2.96, "-3": 3.74}, "formation_energy_with_fermi_level_in_mid_gap_eV": 1.37, "growth_for_these_energies": {"favours_the_defect": "most", "chemical_potentials_from_elements_at_0_K_eV": {"Al": -1.17}, "in_equilibrium_with": ["solid SrAs from the Materials Project"]}, "opposite_growth": {"chemical_potentials_from_elements_at_0_K_eV": {"Al": 0.0}, "in_equilibrium_with": ["elemental Al"], "adds_to_formation_energy_eV": 1.17}, "unpaired_electrons": {"+3": 0, "+1": 0, "-1": null, "-2": 1, "-3": 0}, "capture_of_a_carrier": {"charge_before": -2, "captures": "electron", "zero_phonon_line_eV": 0.81, "relaxation_energy_eV": 0.14, "mean_phonon_energy_meV": null, "huang_rhys_factor": null, "classical_barrier_to_nonradiative_capture_eV": null, "emission_peak_if_radiative_eV": 0.66, "emission_width_at_300_K_eV": 0.2}}, "ground_state": {"method": "r²SCAN+rVV10", "program": "our DFT code", "energy_above_hull_meV_per_atom": 0, "magnetic_order": "none"}, "notes_on_the_results": {"notes": ["Aligned by the mean electrostatic potential, HSE06's valence-band top lies 0.23 eV below r²SCAN+rVV10's, and its conduction-band bottom 0.10 eV above r²SCAN+rVV10's, whose gap is 1.26 eV with the supercell's settings. Unless it is said below, a deep level stays put while those edges move, so its depth changes by that edge's shift.", "The level (+3/+1) takes more than one electron at once, but there the charge +2 lies 0.01 eV higher, so near that a negative U isn't shown. The level (+1/−1) takes more than one electron at once (negative U), and there the charge 0 lies 0.14 eV higher.", "At a charge of −3, its 4 nearest As (at first 2.48 Å away) move about 0.2 Å outwards. At a charge of −2, with one unpaired electron and 44% of the atoms' spin on three As, its 4 nearest As (at first 2.48 Å away) move about 0.2 Å outwards. At a charge of −1, with two unpaired electrons and 53% of the atoms' spin on three As, its 4 nearest As (at first 2.48 Å away) move about 0.15 Å outwards. At a charge of +1, one As atom nearby moves 1.7 Å towards the site, and then has 2 As at 2.52 Å and 1 Sr at 2.89 Å. At a charge of +3, one As atom nearby moves 2.3 Å, into the empty site, and then has 3 As at 2.45 to 2.50 Å.", "At a charge of −2 the defect can capture an electron from the conduction-band bottom, which frees 0.81 eV. The atoms then move, by 1.2 amu^½ Å in mass-weighted distance, and give 0.14 eV to phonons, so the emission peaks at 0.66 eV. Of that relaxation, 0.09 eV is the correction for the cell's size, mostly for the ions' polarisation beyond it. The motion and its forces are only those within the cell. They relax too little within the cell for the phonons' energy to be told from noise, but by a classical estimate the band is 0.20 eV wide at half its height at 300 K. As it came, that energy is 19 meV, for a Huang–Rhys factor of 7.3, which is only for information. The two states' parabolas cross 0.77 eV up, which is the classical barrier to capture without light. Any error in HSE06's gap passes into these energies. With so little relaxation the barrier can't be told from noise either. In our tests in GaN, this method's emission peaks were 0.15 to 0.9 eV too low.", "At a charge of −1 or above, the vacancy's holes can bond the anions around it in many ways. So further starting structures brought those anions together, or moved one towards the empty site. The most promising new structures, if any, were also relaxed in r²SCAN+rVV10, and count where it finds them clearly lower. A still lower one isn't ruled out. The spin isn't settled, since with no unpaired electrons the charge of −1 lies only about 0.14 eV higher than with two. That near the valence-band top, and at so high a charge, (+3/+1) may not lie in the gap at all, given the error of the correction for the cell's size.", "With the Fermi level less than 0.34 eV below the conduction-band bottom its energy is below zero, so it would form until it had pushed the Fermi level back.", "The charge −2 is stable by only 0.12 eV, which is within this method's error, so it may not be stable at all. Each charge's spin was chosen at a k-point that splits degenerate levels, and in PBEsol unless another came close there, so a higher one may be the true one. At a charge of +3 it has in effect become As on Al's site beside a vacancy of As. No barrier to that change was calculated, so a plain vacancy may persist, with other levels. Only the nearest neighbours are listed, so longer bonds may be left out.", "The remaining notes are on the crystal's structure and ground state.", "Learned potentials relaxed some other structures of this formula and put them higher, and DFT didn't calculate them, so one may still be lower."], "on_the_method": {"known_error": "This sort of defect wasn't checked systematically, but donors' levels deeper than 0.1 eV were 0.4 eV from measured ones on average, and anion vacancies' 0.6 eV; formation energies were 0.5 eV off for Schottky and Frenkel pairs, nearly all in halides, and a like calculation of neutral oxygen vacancies was 0.8 eV off."}}, "run_times": {"this_property": ["Our DFT code, r²SCAN single point (28 atoms, 12 k-points): 18 s on 4 vCPUs (AMD EPYC).", "Our DFT code, r²SCAN single point (28 atoms, 48 k-points): 16 s on 16 vCPUs (AMD EPYC).", "Our DFT code, r²SCAN single point with band energies (28 atoms, 12 k-points, bands at 31 k-points): 17 s on 16 vCPUs (AMD EPYC).", "Our DFT code, r²SCAN single point with band energies (28 atoms, 12 k-points, bands at 4 k-points): 22 s on 4 vCPUs (AMD EPYC).", "Our DFT code, HSE06 single point (28 atoms, 12 k-points): 2.5 min on 32 vCPUs (AMD EPYC).", "Our DFT code, r²SCAN single point with band energies (28 atoms, 45 k-points, bands at 4 k-points): 46 s on 4 vCPUs (Intel Xeon 6975P-C).", "Our DFT code, r²SCAN DFPT Γ-point phonons, permittivity and Born charges with their ground state (28 atoms, 45 k-points, further k-points of its own for the field's response): 18 min on 16 vCPUs (AMD EPYC).", "pydefect, finite-size charge corrections, 62 runs: 2 to 4 s each on 4 vCPUs, summing to 2.3 min.", "Its runs, timed or not, include those on the perfect crystal, and any on an element, but not those behind its hull of competing phases."]}}